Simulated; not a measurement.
{"formula": "Ba2PoF2", "space_group": "I4/mmm", "property": "relaxed structure and formation energy", "method": {"name": "r²SCAN+rVV10", "program": "our DFT code", "known_error": "On compounds with a large volume per atom in our tests, it missed measured formation enthalpies by 0.06 eV per atom and volumes by 1.7% on average."}, "notes": ["A learned potential took the relaxation's first steps, and DFT finished it. No distortion of lower symmetry was looked for, except any that an order of spins or orbitals brings, so the crystal may be unstable against one.", "The values with spin–orbit coupling rest on a further run, with no atom moved. All the others leave it out. In our tests on six compounds, our DFT code and VASP differed by 0.01 eV per atom on average in the coupling's effect on the formation energy.", "The hull is built from a list of measured and predicted phases of these elements, in the same method. Most of those were relaxed by a learned potential and then loosely by DFT, which in a few left the potential's cell as it was.", "Without spin–orbit coupling, which lowers free atoms of Tl, Pb, Bi and Po, the cohesive energy is too high.", "The density takes Po's mass number as 209.", "The formation energy is relative to bcc Ba, simple cubic Po and F₂ molecules.", "Our list of phases has no other structure of this formula, so none was compared.", "Nearly all the compounds of Po from which the hull is built are copies of like elements' compounds, so a missing competing phase is likelier than usual.", "Polonium has no stable isotope, so this crystal is radioactive.", "Without spin–orbit coupling, the gap in r²SCAN+rVV10 of a compound of Pb, Bi or Po can be far wider than the real one, as it is in PbTe and Bi₂Te₃.", "With spin–orbit coupling a gap in r²SCAN+rVV10 is usually too narrow, so it needn't be nearer the real one than the gap without."], "values": {"formation_energy_eV_per_atom": -3.303, "energy_above_hull_meV_per_atom": 0, "cohesive_energy_eV_per_atom": 5.04, "band_gap_eV": 2.4, "gap_is_direct": false, "least_direct_gap_eV": 2.44, "density_g_per_cm3": 6.35, "volume_Å3_per_atom": 27.28, "magnetic_order": "none", "formation_energy_with_spin_orbit_eV_per_atom": -3.261, "band_gap_with_spin_orbit_eV": 1.76, "least_direct_gap_with_spin_orbit_eV": 1.77, "dimensions_of_bonding": 3, "is_polar": false, "nearest_neighbours_Å": {"Ba–F": 2.64, "Ba–Po": 3.73}, "neighbours": {"Ba": "4 F at 2.64 Å and 4 Po at 3.73 Å", "Po": "8 Ba at 3.73 Å", "F": "4 Ba at 2.64 Å"}, "lowest_mixture_of_other_formulas": [{"formula": "BaF2", "space_group": "Fm-3m", "share_of_atoms": 0.6, "formation_energy_eV_per_atom": -4.222, "structure_is_from": "the Materials Project"}, {"formula": "BaPo", "space_group": "Fm-3m", "share_of_atoms": 0.4, "formation_energy_eV_per_atom": -1.865, "structure_is_by_analogy": true}], "energy_above_that_mixture_meV_per_atom": -24}, "structure": {"cell": {"a": 4.429, "c": 13.908}, "sites": [["Ba", "4e", 0, 0, 0.3539], ["Po", "2a", 0, 0, 0], ["F", "4d", 0, 0.5, 0.25]], "relaxed_in": "r²SCAN+rVV10", "before_relaxation": {"source": "a guess, made by putting other elements into another crystal's structure, with its cell estimated from like compounds, by learned potentials and a fit to DFT's volumes", "space_group": "I4/mmm", "cell": {"a": 4.405, "c": 14.172}, "sites": [["Ba", "4e", 0, 0, 0.3546], ["Po", "2a", 0, 0, 0], ["F", "4d", 0, 0.5, 0.25]]}}, "notes_on_the_results": {"notes": ["Through its 4 F, Ba shares edges with 4 Ba, and corners with 4 Ba (Ba–F–Ba 114°). That count leaves out Po.", "The relaxed crystal is itself among the listed phases, one built by analogy with a form of Ba₂TeF₂.", "No moments survive from a start with parallel spins.", "The band gap is indirect, from a point near k = (0.33, 0, 0) to the zone-boundary point k = (0, 0, 1). The least direct gap lies at the zone-boundary point k = (0, 0, 1). Here k is in the reciprocal axes of the conventional cell."]}, "run_times": {"relaxation_and_ground_state": ["The learned potential PET-MAD, first guess at the structure, which DFT may not use (5 atoms): 10 s on 4 vCPUs (AMD EPYC).", "Our DFT code, r²SCAN+rVV10 single point, 3 runs (5 atoms): from 10 s (75 k-points) to 25 s (75 k-points, spin-polarised) on 4 vCPUs (Intel Xeon), summing to 52 s.", "Our DFT code, r²SCAN+rVV10 relaxation (5 atoms, 75 k-points, 7 steps): 56 s on 4 vCPUs (Intel Xeon).", "Our DFT code, r²SCAN+rVV10 single point with band energies, 2 runs (5 atoms, 75 k-points): 12 s (bands at 10 k-points) and 15 s (bands at 55 k-points) on 4 vCPUs (Intel Xeon).", "Our DFT code, r²SCAN+rVV10+SOC single point with band energies (5 atoms, 75 k-points, bands at 10 k-points): 47 s on 4 vCPUs (Intel Xeon).", "Our DFT code, r²SCAN+rVV10+SOC single point with band energies (5 atoms, 75 k-points, with a search for the band edges over many further k-points): 51 s on 16 vCPUs (Intel Xeon).", "Together these used 26 vCPU-minutes."]}}